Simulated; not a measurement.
{"formula": "Na2Ni2B12O21", "space_group": "C2/c", "property": "electric field gradients and quadrupole couplings", "method": {"name": "r²SCAN+U (U = 2.4 eV on Ni)", "program": "our DFT code", "known_error": "In our tests on 74 crystals, none a known magnet or with a U, 83 quadrupole couplings lay typically 10% from the measured ones, but small ones can be far off, and in four salts with nearly degenerate d orbitals Fe's Mössbauer splittings were mostly 1.6 to 3 times too large."}, "notes": ["The gradients are for atoms at rest. Vzz is the tensor's principal value of largest size. A coupling is the size of eQVzz/h, for the isotope's tabulated quadrupole moment Q (Stone, IAEA, INDC(NDS)-0833, 2021). A site's number counts its element's sites in the structure's order.", "The gradient at Ni is less sure than the known error says. In our repeats of gradients over 0.3 × 10²¹ V/m² that passed our other checks, our DFT code's and VASP's sizes differed by over a quarter at 17 of 48 sites of Ni and 12 of 44 of Ir, against 4% of all others.", "The gradients are those of the magnetic state, whose order, uneven filling of the orbitals or slight distortion can give a site a gradient or an asymmetry that the structure's symmetry forbids. Where it makes a site's atoms differ, the largest is given. An NQR line leaves out the hyperfine field of that order, which would split it.", "The remaining notes are on the crystal's structure and ground state.", "In our tests on oxides of divalent Mn or Ni, the gap in r²SCAN with a U was mostly too narrow, by up to 1.8 eV.", "r²SCAN+U can choose the wrong magnetic order, or give one to a crystal that really has none."], "caution": "Some of these results are doubtful; see the notes after them.", "structure": {"cell": {"a": 22.803, "b": 4.487, "c": 17.073, "beta": 123.91}, "sites": [["Na", "8f", 0.141, 0.049, 0.4906], ["Ni", "8f", 0.0475, 0.0061, 0.1057], ["B", "8f", 0.0142, 0.4576, 0.8273], ["B", "8f", 0.0552, 0.4907, 0.9927], ["B", "8f", 0.0879, 0.1495, 0.7981], ["B", "8f", 0.1652, 0.2466, 0.2944], ["B", "8f", 0.1604, 0.4717, 0.1557], ["B", "8f", 0.2461, 0.3707, 0.8184], ["O", "4e", 0, 0.3645, 0.25], ["O", "8f", 0.0266, 0.3609, 0.4069], ["O", "8f", 0.0387, 0.2072, 0.9959], ["O", "8f", 0.0485, 0.2377, 0.7054], ["O", "8f", 0.0771, 0.2673, 0.8622], ["O", "8f", 0.1034, 0.3569, 0.5753], ["O", "8f", 0.1323, 0.2672, 0.1985], ["O", "8f", 0.1435, 0.05, 0.3344], ["O", "8f", 0.1938, 0.2834, 0.1202], ["O", "8f", 0.2079, 0.3159, 0.7246], ["O", "8f", 0.2217, 0.4259, 0.3558]], "relaxed_in": "r²SCAN+U (U = 2.4 eV on Ni)", "starting_structure": "a measured one from the Crystallography Open Database"}, "values": {"sites": {"Na": {"Vzz_1e21_V_per_m2": -0.83, "asymmetry": 0.63, "isotope": "23Na", "quadrupole_coupling_size_MHz": 2.09, "highest_NQR_line_MHz": 1.11}, "Ni": {"Vzz_1e21_V_per_m2": 9.49, "asymmetry": 0.19, "isotope": "61Ni", "quadrupole_coupling_size_MHz": 37.2, "highest_NQR_line_MHz": 18.7}, "B1": {"Vzz_1e21_V_per_m2": -0.8, "asymmetry": 0.9, "Vzz_axis": "at 12° to its shortest bond (to O)", "isotope": "11B", "quadrupole_coupling_size_MHz": 0.785, "highest_NQR_line_MHz": 0.443}, "B2": {"Vzz_1e21_V_per_m2": 2.74, "asymmetry": 0.18, "Vzz_axis": "at 87° to its shortest bond (to O)", "isotope": "11B", "quadrupole_coupling_size_MHz": 2.69, "highest_NQR_line_MHz": 1.35}, "B3": {"Vzz_1e21_V_per_m2": 2.49, "asymmetry": 0.21, "Vzz_axis": "at 89° to its shortest bond (to O)", "isotope": "11B", "quadrupole_coupling_size_MHz": 2.45, "highest_NQR_line_MHz": 1.23}, "B4": {"Vzz_1e21_V_per_m2": 2.5, "asymmetry": 0.07, "Vzz_axis": "at 89° to its shortest bond (to O)", "isotope": "11B", "quadrupole_coupling_size_MHz": 2.45, "highest_NQR_line_MHz": 1.23}, "B5": {"Vzz_1e21_V_per_m2": 0.54, "asymmetry": 0.64, "Vzz_axis": "towards a neighbouring O", "isotope": "11B", "quadrupole_coupling_size_MHz": 0.526, "highest_NQR_line_MHz": 0.28}, "B6": {"Vzz_1e21_V_per_m2": 2.61, "asymmetry": 0.24, "Vzz_axis": "at 88° to its shortest bond (to O)", "isotope": "11B", "quadrupole_coupling_size_MHz": 2.56, "highest_NQR_line_MHz": 1.29}, "O1": {"Vzz_1e21_V_per_m2": 8.65, "asymmetry": 0.99, "isotope": "17O", "quadrupole_coupling_size_MHz": 5.35, "highest_NQR_line_MHz": 1.42}, "O2": {"Vzz_1e21_V_per_m2": -8.06, "asymmetry": 0.95, "isotope": "17O", "quadrupole_coupling_size_MHz": 4.99, "highest_NQR_line_MHz": 1.33}, "O3": {"Vzz_1e21_V_per_m2": 4.97, "asymmetry": 0.32, "isotope": "17O", "quadrupole_coupling_size_MHz": 3.08, "highest_NQR_line_MHz": 0.905}, "O4": {"Vzz_1e21_V_per_m2": 7.01, "asymmetry": 0.98, "isotope": "17O", "quadrupole_coupling_size_MHz": 4.34, "highest_NQR_line_MHz": 1.15}, "O5": {"Vzz_1e21_V_per_m2": 7.92, "asymmetry": 0.31, "isotope": "17O", "quadrupole_coupling_size_MHz": 4.9, "highest_NQR_line_MHz": 1.44}, "O6": {"Vzz_1e21_V_per_m2": 7.73, "asymmetry": 0.92, "isotope": "17O", "quadrupole_coupling_size_MHz": 4.79, "highest_NQR_line_MHz": 1.28}, "O7": {"Vzz_1e21_V_per_m2": 7.52, "asymmetry": 0.91, "isotope": "17O", "quadrupole_coupling_size_MHz": 4.66, "highest_NQR_line_MHz": 1.25}, "O8": {"Vzz_1e21_V_per_m2": 9.32, "asymmetry": 0.39, "isotope": "17O", "quadrupole_coupling_size_MHz": 5.77, "highest_NQR_line_MHz": 1.68}, "O9": {"Vzz_1e21_V_per_m2": 8.59, "asymmetry": 0.18, "isotope": "17O", "quadrupole_coupling_size_MHz": 5.32, "highest_NQR_line_MHz": 1.59}, "O10": {"Vzz_1e21_V_per_m2": 8.92, "asymmetry": 0.4, "isotope": "17O", "quadrupole_coupling_size_MHz": 5.52, "highest_NQR_line_MHz": 1.61}, "O11": {"Vzz_1e21_V_per_m2": 7.97, "asymmetry": 0.2, "isotope": "17O", "quadrupole_coupling_size_MHz": 4.93, "highest_NQR_line_MHz": 1.47}}}, "ground_state": {"method": "r²SCAN+U", "program": "our DFT code", "energy_above_hull_meV_per_atom": 0, "magnetic_order": "antiferromagnetic"}, "notes_on_the_results": {"notes": ["By Löwdin's projections, B2's p orbital along the axis of Vzz holds 0.51 electrons, and the two across it 0.63 each on average; B4's p orbital along the axis of Vzz holds 0.50 electrons, and the two across it 0.61 each on average; B6's p orbital along the axis of Vzz holds 0.51 electrons, and the two across it 0.62 each on average. These counts move charge from anions to cations, so they compare only between sites with like neighbours, and to about 0.03 electron. In our tests an imbalance of under 0.2 electron followed the gradient poorly.", "Where the asymmetry is near 1, Vzz's sign and axis say little."]}, "run_times": {"this_property": ["Our DFT code, r²SCAN+U single point with electric field gradients (74 atoms, 60 k-points, spin-polarised): 3.5 min on 16 vCPUs (AMD EPYC).", "Our DFT code, r²SCAN+U single point (74 atoms, 60 k-points, spin-polarised): 4.0 min on 16 vCPUs (AMD EPYC).", "Together these used 2.0 vCPU-hours."]}}